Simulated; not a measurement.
{"formula": "NiCu7Zn4", "space_group": "P-1", "property": "relaxed structure and formation energy", "method": {"name": "r²SCAN", "program": "dft", "known_error": "On alloys and other crystals with few anions or none in our tests, it missed measured formation enthalpies by 0.05 eV per atom and volumes by 1.5% on average. Its competing phases and elements may have used any of our builds. Put on one zero, their energies agreed within 0.13 meV per atom in nine of ten, but about one magnetic run in fifty ended in another state."}, "notes": ["A learned potential took the relaxation's first steps, and DFT finished it. No distortion of lower symmetry was looked for, except any that an order of spins or orbitals brings, so the crystal may be unstable against one.", "The hull is built from a list of measured and predicted phases of these elements, in the same method. Most of those were relaxed by a learned potential and then loosely by DFT, which in a few left the potential's cell as it was.", "In our tests the cohesive energies of 22 transition metals missed by 0.4 eV per atom on average, and a compound carries its elements' errors in proportion.", "The states at the Fermi level are averaged over about 0.1 eV.", "A label such as Cu1 counts that element's sites, in the structure's order.", "The formation energy is relative to ferromagnetic fcc Ni, fcc Cu and hcp Zn.", "Our list of phases has no other structure of this formula, so none was compared."], "structure": {"cell": {"a": 4.482, "b": 5.113, "c": 6.758, "alpha": 101.63, "beta": 108.2, "gamma": 89.84}, "sites": [["Ni", "1a", 0, 0, 0], ["Cu", "1c", 0, 0.5, 0], ["Cu", "2i", 0.1683, 0.4174, 0.6673], ["Cu", "2i", 0.3281, 0.8319, 0.331], ["Cu", "2i", 0.5014, 0.252, 0.9974], ["Zn", "2i", 0.1716, 0.9239, 0.6762], ["Zn", "2i", 0.3274, 0.3321, 0.326]], "relaxed_in": "r²SCAN", "before_relaxation": {"source": "a calculated one from the Alexandria database", "space_group": "P-1", "cell": {"a": 4.584, "b": 5.132, "c": 6.798, "alpha": 99.24, "beta": 107.22, "gamma": 90.86}, "sites": [["Ni", "1a", 0, 0, 0], ["Cu", "1c", 0, 0.5, 0], ["Cu", "2i", 0.1681, 0.4208, 0.6676], ["Cu", "2i", 0.3273, 0.8297, 0.3312], ["Cu", "2i", 0.5, 0.2514, 0.9959], ["Zn", "2i", 0.1734, 0.9264, 0.6773], ["Zn", "2i", 0.3274, 0.3299, 0.3253]]}}, "values": {"formation_energy_eV_per_atom": -0.075, "energy_above_hull_meV_per_atom": 36, "cohesive_energy_eV_per_atom": 3.22, "band_gap_eV": 0.0, "states_at_fermi_level_per_eV_per_atom": 0.32, "unenhanced_sommerfeld_coefficient_mJ_per_K2_per_mol_of_atoms": 0.77, "density_g_per_cm3": 8.83, "volume_Å3_per_atom": 11.99, "magnetic_order": "none", "dimensions_of_bonding": 3, "is_polar": false, "nearest_neighbours_Å": {"Cu–Zn": 2.5, "Ni–Zn": 2.5, "Cu–Cu": 2.52}, "neighbours": {"Ni": "4 Zn (2 at 2.50 and 2 at 2.53 Å) and 8 Cu (2 at 2.56, 4 at 2.57 and 2 at 2.60 Å) [cuboctahedron]", "Cu1": "8 Cu (4 at 2.54, 2 at 2.57 and 2 at 2.58 Å), 2 Zn at 2.55 Å and 2 Ni at 2.56 Å [cuboctahedron]", "Cu2": "6 Zn at 2.54 to 2.63 Å and 6 Cu at 2.54 to 2.60 Å [cuboctahedron]", "Cu3": "5 Cu at 2.52 to 2.60 Å, 6 Zn at 2.55 to 2.65 Å and 1 Ni at 2.57 Å [cuboctahedron]", "Cu4": "3 Zn (1 at 2.50, 1 at 2.53 and 1 at 2.57 Å), 7 Cu at 2.52 to 2.58 Å and 2 Ni at 2.57 and 2.60 Å [cuboctahedron]", "Zn1 and Zn2": "1 Ni at 2.50 to 2.53 Å, 8 Cu at 2.50 to 2.65 Å and 3 Zn at 2.59 to 2.66 Å [cuboctahedron]"}, "lowest_mixture_of_other_formulas": [{"formula": "Cu3Zn", "space_group": "Pm-3m", "share_of_atoms": 0.719, "formation_energy_eV_per_atom": -0.076, "structure_is_by_analogy": true}, {"formula": "NiZn", "space_group": "P4/mmm", "share_of_atoms": 0.167, "formation_energy_eV_per_atom": -0.254, "structure_is_from": "the Materials Project"}, {"formula": "Cu5Zn8", "space_group": "I-43m", "share_of_atoms": 0.114, "formation_energy_eV_per_atom": -0.126, "structure_is_from": "the Materials Project"}], "energy_above_that_mixture_meV_per_atom": 36}, "notes_on_the_results": {"notes": ["No lower state came from starting with parallel or opposed spins."]}, "run_times": {"relaxation_and_ground_state": ["The learned potential PET-OMat, first guess at the structure, which DFT may not use (12 atoms): 12 s on 4 vCPUs (AMD EPYC).", "r²SCAN single point (12 atoms, 72 k-points, spin-polarised): 38 s on 4 vCPUs (Intel Xeon).", "r²SCAN single point, 13 runs: from 8 s (12 atoms, 240 k-points, light settings) to 84 s (24 atoms, 120 k-points, spin-polarised, light settings) on 16 vCPUs, summing to 6.9 min.", "r²SCAN relaxation, 2 runs (12 atoms): 16 s (280 k-points, 6 steps) and 57 s (700 k-points, 5 steps) on 16 vCPUs.", "r²SCAN single point with band energies (12 atoms, 320 k-points, bands at 805 k-points): 47 s on 16 vCPUs (Intel Xeon).", "Together these used 2.4 vCPU-hours."]}}